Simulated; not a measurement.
{"formula": "Fe2NiPt", "space_group": "Pmmm", "property": "plasma frequency and Fermi velocity", "method": {"name": "r²SCAN", "program": "The DFT code and BoltzTraP2 26.3.1", "known_error": "In our tests on 28 metals, its plasma frequencies missed the measured ones by 13% in the median and were mostly too high, most of all in the magnets Fe and FeSn, at 1.7 and 2.6 times the measured."}, "notes": ["BoltzTraP2 interpolated the bands from 620 irreducible k-points. The sums over the Fermi surface are at 300 K, without spin–orbit coupling. The plasma frequency is Drude's, unscreened. All electrons are taken to have one mean free path λ, which isn't calculated. Correlations that make electrons heavier are left out.", "These are the figures of the magnetic order that is given, and can change much with that order.", "The remaining notes are on the crystal's structure and ground state.", "r²SCAN puts the magnetic metals Cr, Fe and Co too low in energy beside many of their compounds, so one that has been made can seem unstable, most of all where that element is among its competing phases.", "r²SCAN can give a metal moments that are too large, or that the real one lacks, and can choose the wrong order."], "structure": {"cell": {"a": 2.663, "b": 3.624, "c": 5.236}, "sites": [["Fe", "2q", 0, 0, 0.2332], ["Ni", "1f", 0.5, 0.5, 0], ["Pt", "1h", 0.5, 0.5, 0.5]], "relaxed_in": "r²SCAN", "starting_structure": "a calculated one from the Alexandria database"}, "values": {"plasma_frequency_eV": 6.34, "rms_fermi_velocity_1e5_m_per_s": 5.69, "resistivity_times_mean_free_path_1e-16_ohm_m2": 8.44, "lowest_plasma_frequency_eV": 6.19, "highest_plasma_frequency_eV": 6.42, "resistivity_times_mean_free_path_along_best_axis_1e-16_ohm_m2": 7.77, "resistivity_times_mean_free_path_along_worst_axis_1e-16_ohm_m2": 8.98, "spin_polarisation_of_current_percent": 42}, "ground_state": {"method": "r²SCAN", "program": "dft", "energy_above_hull_meV_per_atom": 28, "magnetic_order": "ferromagnetic"}, "notes_on_the_results": {"notes": ["The plasma frequency is 6.42 eV along a, 6.41 along b and 6.19 along c, with a root mean square of 6.34.", "The resistivity times λ is 7.77 × 10⁻¹⁶ Ω m² along a, 8.66 along c and 8.98 along b, with a harmonic mean of 8.44.", "The mean plasma frequency is 5.33 eV for the majority spin and 3.43 eV for the minority spin, which add in squares. In these sums the two spins have 0.13 and 0.47 states per eV and atom, with root-mean-square velocities of 10.1 and 3.49 × 10⁵ m/s. With one relaxation time, the current's spin polarisation is 42%, in favour of the majority spin.", "The remaining notes are on the crystal's structure and ground state.", "The crystal lies 28 meV per atom above another structure of this formula, one from Alexandria in space group P4/mmm."]}, "run_times": {"this_property": ["r²SCAN single point with band energies, 3 runs (4 atoms, 3,978 k-points, spin-polarised): from 20 s (bands at 245 k-points) to 38 s (bands at 320 k-points) on 16 vCPUs (Intel Xeon), summing to 81 s.", "BoltzTraP2, band interpolation and Boltzmann transport, 2 runs (4 atoms, 11 bands): 16 s (245 irreducible k-points) and 18 s (620 irreducible k-points) on 4 vCPUs (AMD EPYC).", "Together these used 24 vCPU-minutes."]}}